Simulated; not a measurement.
{"formula": "Ba5V5O14", "space_group": "P1", "property": "magnetic ground state among collinear orders", "method": {"name": "r²SCAN+U (U = 1 eV on V)", "program": "dft", "known_error": "On oxides and halides with a U in our tests, it told rightly whether a magnet has a net moment or is an antiferromagnet in 158 of 184, missed measured ordered moments by 0.3 μB on average, and gave an order to 10 of 11 that really have none. Its competing phases and elements may have used any of our builds. Put on one zero, their energies agreed within 0.13 meV per atom in nine of ten, but about one magnetic run in fifty ended in another state."}, "notes": ["The moments are spins alone, and a site's is that within a sphere whose radius is about 0.4 of its atom's shortest bond.", "A label such as V3 counts that element's sites, in the structure's order.", "The polarisation is averaged over about 0.1 eV."], "caution": "Some of these results are doubtful; see the notes after them.", "structure": {"cell": {"a": 5.766, "b": 5.709, "c": 23.713, "alpha": 90.22, "beta": 89.68, "gamma": 60.34}, "sites": [["Ba", "1a", 0, 0, 0], ["Ba", "1a", -0.0009, 0.0032, 0.8257], ["Ba", "1a", 0.0055, 1.0043, 0.4909], ["Ba", "1a", 0.0022, 1.0024, 0.3096], ["Ba", "1a", 0.3347, 0.3379, 0.7283], ["Ba", "1a", 0.3303, 0.3358, 0.9056], ["Ba", "1a", 0.3392, 0.3357, 0.3926], ["Ba", "1a", 0.3414, 0.3311, 0.2149], ["Ba", "1a", 0.7021, 0.6666, 0.6099], ["Ba", "1a", 0.6743, 0.6631, 0.1096], ["V", "1a", 0.0515, 0.9752, 0.1622], ["V", "1a", 0.2914, 0.3532, 0.0553], ["V", "1a", 0.3347, 0.3383, 0.543], ["V", "1a", 0.6524, 0.6689, 0.9715], ["V", "1a", 0.6695, 0.6732, 0.7554], ["V", "1a", 0.6637, 0.6708, 0.8628], ["V", "1a", 0.6708, 0.6707, 0.3572], ["V", "1a", 0.6736, 0.67, 0.4632], ["V", "1a", 0.6809, 0.6622, 0.2476], ["V", "1a", 1.0016, 0.0058, 0.675], ["O", "1a", 0.0097, 0.5015, 0.509], ["O", "1a", 0.1917, 0.1573, 0.1103], ["O", "1a", 0.2704, 0.3407, 0.6132], ["O", "1a", 0.196, 0.6441, 0.1112], ["O", "1a", 0.3358, 0.8389, 0.7002], ["O", "1a", 0.3683, 0.8165, 0.2075], ["O", "1a", 0.3528, 0.8207, 0.9147], ["O", "1a", 0.373, 0.8167, 0.4105], ["O", "1a", 0.5058, 0.5045, 0.5175], ["O", "1a", 0.5149, 1.0035, 0.0191], ["O", "1a", 0.5176, 0.5192, 0.811], ["O", "1a", 0.5129, 0.4811, 0.0191], ["O", "1a", 0.5116, 0.975, 0.8093], ["O", "1a", 0.5073, 1.0026, 0.5125], ["O", "1a", 0.5254, 0.9655, 0.3048], ["O", "1a", 0.5296, 0.5137, 0.3053], ["O", "1a", 0.9287, 0.0224, 0.6047], ["O", "1a", 0.7989, 0.828, 0.9144], ["O", "1a", 0.8114, 0.3688, 0.9161], ["O", "1a", 0.8224, 0.366, 0.4077], ["O", "1a", 0.8428, 0.8409, 0.2014], ["O", "1a", 0.8291, 0.8178, 0.4056], ["O", "1a", 0.8321, 0.3401, 0.7071], ["O", "1a", 0.8439, 0.3193, 0.2015], ["O", "1a", 0.8405, 0.8371, 0.7086], ["O", "1a", 0.9682, 0.5193, 0.8127], ["O", "1a", 1.0117, 0.4946, 0.0135], ["O", "1a", 0.971, 0.519, 0.2997]], "relaxed_in": "r²SCAN+U (U = 1 eV on V)", "starting_structure": "a calculated one from the Materials Project"}, "values": {"magnetic_order": "ferromagnetic", "kind_of_order_is_decided_in_this_method": false, "net_moment_μB_per_formula_unit": 7.0, "magnetisation_T": 0.24, "site_moments_μB": {"V3": 0.61, "V10": 0.66, "V1": 1.35, "V5": 1.49, "V4": 1.41, "V6": 0.9, "V7": 0.92, "V9": 0.96, "V8": 1.48, "V2": 0.85, "O6": -0.05, "O28": -0.03, "O27": -0.05}, "spin_polarisation_at_fermi_level_percent": 100, "whole_band_gap_of_the_insulating_spin_eV": 2.56, "list_of_orders": [{"order": "parallel spins", "energy_meV_per_magnetic_atom": 0}, {"order": "spins opposed in none of the V7–V8 pairs at 2.51 Å, none of the V4–V6 pairs at 2.58 Å, none of the V7–V9 pairs at 2.60 Å, none of the V1–V9 pairs at 3.76 Å, none of the V2–V4 pairs at 3.78 Å, none of the V3–V8 pairs at 3.80 Å and all of the V10–V3 pairs at 4.54 Å", "energy_meV_per_magnetic_atom": 0.1}, {"order": "spins opposed in none of the V7–V8 pairs at 2.51 Å, all of the V4–V6 pairs at 2.58 Å, none of the V7–V9 pairs at 2.60 Å, none of the V1–V9 pairs at 3.76 Å, none of the V2–V4 pairs at 3.78 Å, none of the V3–V8 pairs at 3.80 Å and none of the V10–V3 pairs at 4.54 Å", "energy_meV_per_magnetic_atom": 2.5}, {"order": "spins opposed in all of the V7–V8 pairs at 2.51 Å, none of the V4–V6 pairs at 2.58 Å, all of the V7–V9 pairs at 2.60 Å, all of the V1–V9 pairs at 3.76 Å, all of the V2–V4 pairs at 3.78 Å, all of the V3–V8 pairs at 3.80 Å and none of the V10–V3 pairs at 4.54 Å", "energy_meV_per_magnetic_atom": 64}]}, "ground_state": {"method": "r²SCAN+U", "program": "dft", "energy_above_hull_meV_per_atom": 29}, "notes_on_the_results": {"notes": ["By their coarse meshes of k-points, the list's energies can be several meV off.", "The crystal's relaxation moved far from the starting structure.", "Started from a learned potential's guess instead, DFT relaxes the crystal into another form, with space group Cc and 14.47 Å³ per atom, which is 28 meV per atom lower. That form is ferromagnetic, with moments of up to 1.51 μB within atomic spheres.", "Another structure of this formula, one from the Materials Project in space group P-3m1, lies 26 meV per atom below the crystal.", "The lowest calculated mixture of competing phases rests on the fitted energy of V, with which that metal's compounds are usually off by 0.1 eV for each of its atoms, and seldom by over 0.3. Alloys and other metal-rich compounds of V are left out in r²SCAN+U, and one of them might lower the mixture.", "The magnetic order is undecided, since the lowest states are too close to rank with confidence. One of them has a net moment of 6.0 μB per formula unit, and the values are for another. The pairs that O bridges at over 140° are V–O–V at 3.76 to 4.00 Å (162 to 177°).", "This is the lowest state found from 52 collinear starts. The list's distances and energies, per V, are from rougher runs with fewer k-points, on the structure relaxed from parallel spins. The list leaves out further states, from +2.6 up.", "The electrons with a U may settle in several states, and this is the lowest that a search found in this cell.", "It is a half-metal, with its gap in the minority spin.", "The crystal comes out as a metal with its U, which suits insulators: a U favours moments, and an order of charges or orbitals that would open a gap can be missed."]}}